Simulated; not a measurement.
{"formula": "CaAl2O4", "space_group": "P2_1/c", "property": "point defect", "of": {"defect": "Mg on Al's site", "site": ["Al", "4e", 0.304, 0.0976, 0.8901]}, "method": {"name": "HSE06 supercell at one k-point, with the atoms held where r²SCAN left them after a search in PBEsol, and corrected for its size", "program": "VASP 6.6.1, with our DFT code for the band gap and the permittivities, and pydefect 0.10.1 for the correction", "known_error": "Only two deep acceptors' levels were checked, which were 0.06 and 0.13 eV deeper than measured."}, "notes": ["This Mg has no valence electron left to give once the defect's charge is −1, so at +1 the further holes are on the host's atoms, some of which may have formed a new bond. Only the nearest neighbours are listed, so longer bonds may be left out.", "The remaining notes are on the crystal's structure and ground state.", "The measured crystal that matches it was made under high pressure, and may be only metastable at normal pressure.", "A real form can lie above another if it is made at high pressure or temperature. DFT can also misrank two forms, as r²SCAN puts rutile above anatase, and hcp Co above bcc.", "The gap in r²SCAN is typically 20 to 30% too narrow, by our tests."], "caution": "Some of these results are doubtful; see the notes after them.", "structure": {"cell": {"a": 7.937, "b": 8.604, "c": 10.274, "beta": 94.99}, "sites": [["Ca", "4e", 0.0008, 0.2141, 0.128], ["Ca", "4e", 0.4653, 0.2413, 0.1461], ["Al", "4e", 0.1787, 0.5559, 0.1388], ["Al", "4e", 0.2255, 0.0591, 0.3682], ["Al", "4e", 0.2934, 0.6081, 0.6162], ["Al", "4e", 0.304, 0.0976, 0.8901], ["O", "4e", 0.0212, 0.5156, 0.8301], ["O", "4e", 0.151, 0.7424, 0.0726], ["O", "4e", 0.2147, 0.0654, 0.0393], ["O", "4e", 0.23, 0.2442, 0.2921], ["O", "4e", 0.2712, 0.0777, 0.5376], ["O", "4e", 0.2844, 0.5752, 0.2974], ["O", "4e", 0.3495, 0.5665, 0.7824], ["O", "4e", 0.4886, 0.6578, 0.5612]], "relaxed_in": "r²SCAN", "starting_structure": "a measured one from the Crystallography Open Database"}, "values": {"host_band_gap_eV": 6.26, "stable_charges": [1, 0, -1], "transition_levels": [{"charges": "+1/0", "above_valence_band_eV": 1.19, "below_conduction_band_eV": 5.07}, {"charges": "0/-1", "above_valence_band_eV": 1.48, "below_conduction_band_eV": 4.78}]}, "ground_state": {"method": "r²SCAN", "program": "our DFT code", "energy_above_hull_meV_per_atom": 10, "magnetic_order": "none"}, "notes_on_the_results": {"notes": ["Charges from +1 to −1 were calculated, in a supercell of 112 atoms whose images lie 11.7 Å apart. There, at one mean-value k-point, away from Γ, VASP relaxed eleven defect structures with PBEsol, and then, with r²SCAN, the best at each charge that the defect held. A relaxation stops, often at its first step in the second functional, once it is predicted to gain under 4 meV more in the first or 8 meV in the second, and that gain is counted. One that runs out of steps may have up to 50 meV left. The size correction (after Kumagai and Oba) uses a static permittivity of 7.9 to 11.0 by axis. Of three sites it is on the one that is lowest at a charge of −1, by 0.05 and 0.13 eV in PBEsol. Its other charges were started only there, and on another site its levels may differ. Of the four sites that Al has, only three were calculated.", "VASP then ran HSE06 on three of the defect's structures and on the perfect cell, with the atoms held. Those are the states that were stable in r²SCAN or might become so, and the hybrid hasn't tested any other charge. The valence-band top is the perfect cell's highest level, moved by r²SCAN's step from its k-point to the true top, and the gap of 6.3 eV is HSE06's by our DFT code.", "As the Fermi level rises through the gap, the defect's charge goes from +1 to 0, then −1. (+1/0) lies 1.19 eV above the valence-band top and 5.07 eV below the conduction-band bottom. (0/−1) lies 1.48 eV above the valence-band top and 4.78 eV below the conduction-band bottom.", "Counting from the valence-band top, the study from r²SCAN's energies, in the same gap, has (+1/0) at 0.92 eV; (0/−1) at 1.59 eV.", "At a charge of −1, it has 4 O at 1.92 Å, where Al had 4 O at 1.76 Å. At a charge of 0, with one unpaired electron and 92% of the atoms' spin on two O, it has 4 O at 1.90 to 1.98 Å, where Al had 4 O at 1.76 Å. At a charge of +1, it has 5 O at 1.87 to 2.15 Å, where Al had 4 O at 1.76 Å, and lies 0.5 Å off the site, and one O atom has moved 1.1 Å off its site.", "In the study in r²SCAN, the last hole at a charge of +1 is bound hardly more deeply, if at all, than one that traps itself in the perfect crystal, which gains 1.37 eV with its self-interaction avoided. So it may belong or pass to the host, and that charge may not be stable. HSE06 often makes so wide a gap too narrow, by a few tenths of an eV or, in the widest, by over 2 eV, so levels may lie further from one edge or both than is given, and one just inside the true gap may be missed.", "The remaining notes are on the crystal's structure and ground state.", "The crystal lies 10 meV per atom above another structure of this formula, one from the Materials Project in space group P2_1/m."]}, "run_times": {"this_property": ["Our DFT code, r²SCAN single point (56 atoms, 18 k-points): 10 s on 16 vCPUs (AMD EPYC).", "Our DFT code, HSE06 single point with band energies (56 atoms, 8 k-points, bands at 2 k-points): 3.9 min on 16 vCPUs (AMD EPYC).", "Our DFT code, r²SCAN single point with band energies (56 atoms, 36 k-points, bands at 4 k-points): 15 s on 16 vCPUs (AMD EPYC).", "Our DFT code, r²SCAN DFPT Γ-point phonons, permittivity and Born charges with their ground state (56 atoms, 18 k-points, further k-points of its own for the field's response): 2.3 min on 16 vCPUs (AMD EPYC).", "pydefect, finite-size charge corrections, 12 runs: 2 to 3 s each on 4 vCPUs, summing to 31 s.", "Its runs, timed or not, include those on the perfect crystal, and the semilocal search for the defect's structures."]}}